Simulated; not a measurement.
{"formula": "Zn2V2O7", "space_group": "C2/m", "property": "band gap under pressure", "method": {"name": "r²SCAN, from cells of slightly less and more volume with the shape and atoms relaxed, at 0 K", "program": "dft", "known_error": "In our tests of r²SCAN on nine mostly stiff crystals without moments, the gap's dE/d ln V was on average 1.0 eV from the measured one and its dE/dP 7 meV per GPa, though a soft crystal's error per GPa can be many times that."}, "notes": ["The remaining notes are on the crystal's structure and ground state.", "In our tests on thirteen oxides of pentavalent V, the gap in r²SCAN was from 13% narrower than the measured one to 30% wider, and more often wider."], "caution": "Some of these results are doubtful; see the notes after them.", "values": {"gap_slope_with_pressure_meV_per_GPa": null, "gap_slope_with_log_volume_eV": null, "least_direct_gap_slope_with_log_volume_eV": null, "hydrostatic_bulk_modulus_GPa": null}, "structure": {"cell": {"a": 6.577, "b": 8.435, "c": 4.98, "beta": 105.4}, "sites": [["Zn", "4g", 0, 0.3146, 0], ["V", "4i", 0.2352, 0, 0.4004], ["O", "2c", 0, 0, 0.5], ["O", "4i", 0.4223, 0, 0.7234], ["O", "8j", 0.2223, 0.1672, 0.2091]], "relaxed_in": "r²SCAN", "starting_structure": "a calculated one from the Materials Project"}, "ground_state": {"method": "r²SCAN", "program": "dft", "energy_above_hull_meV_per_atom": 23, "band_gap_eV": 2.4, "magnetic_order": "none"}, "notes_on_the_results": {"notes": ["Under pressure the cell's shape doesn't follow smoothly, so the numbers that follow may be far off, and don't count as results. With 2% less and more volume (steps of 0.02 in ln V), and the shape and atoms relaxed, the pressure changes by +2.03 and −1.27 GPa, which is a bulk modulus of 82.4 GPa. Each 1% of volume changes a by 0.97%, b by 0.07% and c by 0.24%, and the angles too. The r²SCAN gap changes by −77 meV when squeezed and by +77 meV when stretched, so dE/d ln V is 3.83 eV and dE/dP is −46.5 meV per GPa. The least direct gap changes by −85 meV when squeezed and by +84 meV when stretched, so its dE/d ln V is 4.22 eV and its dE/dP is −51.3 meV per GPa.", "In this method a strain lowers the structure's energy, so it is mechanically unstable, and these results are for it with its symmetry kept.", "The remaining notes are on the crystal's structure and ground state.", "The crystal lies 23 meV per atom above another structure of this formula, one from the Materials Project in space group C2/c."]}, "run_times": {"this_property": ["r²SCAN relaxation in a fixed cell, 9 runs (11 atoms, 288 k-points): from 11 s (3 steps) to 42 s (5 steps) on 16 vCPUs, summing to 3.5 min.", "r²SCAN single point with band energies, 3 runs (11 atoms, 80 k-points, bands at 67 k-points): 12 to 13 s each on 4 vCPUs (AMD EPYC), summing to 37 s.", "Together these used 59 vCPU-minutes."]}}